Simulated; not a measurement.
{"formula": "Lu2CoAl3", "space_group": "P6_3/mmc", "property": "magnetocrystalline anisotropy and orbital moments", "method": {"name": "r²SCAN with spin–orbit coupling, in the projected form, by second variation, summed by tetrahedra, without the spins' canting", "program": "dft", "known_error": "On 20 ferromagnetic metals in our tests, given their measured structures and orders, it had the measured easy direction for 16 and the anisotropy constant within a factor of two for 10, but another order can reverse its sign. r²SCAN has no unique form for spins that can tilt. On 60 random magnets with small cells, in the DFT code but with smearing, older PAW data and coarser k-meshes, the spin–orbit part in its multicollinear form, which we trust less, differed from the projected form's by a median of 21%, and had the other sign for 6."}, "notes": ["The anisotropy is for 0 K, and includes the dipolar energy. We haven't tested the orbital moments against measurements.", "The remaining notes are on the crystal's structure and ground state.", "r²SCAN can give a metal moments that are too large, or that the real one lacks, and can choose the wrong order."], "caution": "The crystal's structure or ground state is in some doubt; see the notes after the results.", "structure": {"cell": {"a": 5.376, "c": 8.494}, "sites": [["Lu", "4f", "1/3", "2/3", 0.0576], ["Co", "2a", 0, 0, 0], ["Al", "6h", 0.8361, 0.6722, 0.25]], "relaxed_in": "r²SCAN", "starting_structure": "a calculated one from the Materials Project"}, "values": {"anisotropy_constant_MJ_per_m3": 0.18, "anisotropy_energy_meV_per_magnetic_atom": 0.12, "easy_axis": "a", "hard_axis": "c", "direction_is_clear_of_the_k_point_error": true, "orbital_moments_μB": {"spins along a": {"Lu": 0.0, "Co": 0.069}, "spins along [120]": {"Lu": -0.006, "Co": 0.07}}}, "ground_state": {"method": "r²SCAN", "program": "dft", "energy_above_hull_meV_per_atom": 0, "magnetic_order": "antiferromagnetic"}, "notes_on_the_results": {"notes": ["In the calculated order, spins are opposed in all of the Co–Co pairs at 4.25 Å and in 2/3 at 5.38 Å. The real crystal's pattern can be another.", "Spin–orbit coupling is added to the collinear state by second variation. In r²SCAN the spin moments within atomic spheres are Co ±1.15 μB.", "The easiest direction is a. Spins along [120] cost 0.122 meV per magnetic atom more, and along c, the hardest, 0.248. The barrier between the first two is K = 0.184 MJ/m³, to within about 0.015 from the k-points and how they are summed. The order has less symmetry than the crystal, and this is for the domain whose spins are reversed by the shortest step along [110] and kept by that along a.", "In meV per magnetic atom, the energy along [120] less that along a is made of +0.107 from spin–orbit coupling in second variation with smearing, +0.015 from removing the smearing and +0.000 from the dipolar fields between the atoms (without a sample's shape). Half the change in each element's spin–orbit energy is Lu +0.054, Co +0.039, Al +0.000. That splits what two elements cause together equally between them, and would add up to the first part if second order were exact.", "Orbital moments are means over a site's atoms, projected on orthogonalised (Löwdin) atomic orbitals, in second variation, and positive where parallel to the atom's spin.", "The dipolar part is summed over the spin density of the run without spin–orbit coupling. It leaves out each atom's field on itself, taking an atom to be all the points that lie nearest to it.", "In its projected form, r²SCAN sees the spin density only along the direction that is being tested, so a tilt of the spins away from that direction has no exchange field. Symmetry lets the spins cant when they lie along some of these directions. The projected form leaves out the energy of that canting, which can exceed the whole anisotropy, and reverse its sign.", "The finest k-mesh has 864 points. The directions' energies are summed on it by tetrahedra, which have no smearing but converge more slowly with the k-mesh. The density, the spin and orbital moments and the elements' shares have a Gaussian smearing of 0.1 eV. The PAW data and the cutoff, of 561 eV, are the defaults of the DFT code.", "The remaining notes are on the crystal's structure and ground state.", "Learned potentials relaxed some other structures of this formula and put them higher, and DFT didn't calculate them, so one may still be lower.", "A non-collinear magnetic order, of which none was calculated, is likely to be lower.", "In its magnetic order, a distortion strains the crystal by up to 0.2%, which is averaged out in the structure that is given."]}, "run_times": {"this_property": ["r²SCAN single point (24 atoms, 108 k-points, spin-polarised): 21 s on 8 vCPUs (Intel Xeon).", "NumPy and SciPy, dipolar sum over the spin density: 7 s on 8 vCPUs (Intel Xeon).", "r²SCAN single point with force-theorem magnetic anisotropy, continued from the converged state (24 atoms, 108 k-points, 864-point k-mesh for the non-self-consistent bands, spin-polarised): 6.6 min on 8 vCPUs (Intel Xeon).", "Together these used 56 vCPU-minutes."]}}